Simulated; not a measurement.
{"formula": "NH4ScAs2O7", "space_group": "P2_1/c", "property": "point defect", "of": {"defect": "Ce on Sc's site"}, "method": {"name": "r²SCAN supercell at one k-point, searched from several starting structures in PBEsol, corrected for its size, and set against HSE06's band edges", "program": "VASP 6.6.1, with our DFT code for the band edges and the permittivity, and pydefect 0.10.1 for the correction", "known_error": "Levels of a 4f shell weren't checked against measurement, but in r²SCAN Eu's lay 1.1 and 2.9 eV nearer the valence band, in two crystals, than an empirical model of spectra puts them; formation energies were 0.5 eV off for Schottky and Frenkel pairs, nearly all in halides, and a like calculation of neutral oxygen vacancies was 0.8 eV off."}, "notes": ["Charges from +1 to −3 were calculated, in a supercell of 120 atoms whose images lie 9.9 Å apart. There, at one mean-value k-point, away from Γ, VASP relaxed 19 defect structures with PBEsol, and then, with r²SCAN, the best at each charge that the defect held. A relaxation stops, often at its first step in the second functional, once it is predicted to gain under 4 meV more in the first or 8 meV in the second, and that gain is counted. One that runs out of steps may have up to 50 meV left. The size correction (after Kumagai and Oba) uses a static permittivity of 7.8 to 8.7 by axis.", "Only the nearest neighbours are listed, so longer bonds may be left out.", "The remaining notes are on the crystal's structure and ground state.", "The gap in r²SCAN is typically 20 to 30% too narrow, by our tests."], "caution": "Some of these results are doubtful; see the notes after them.", "structure": {"cell": {"a": 7.826, "b": 10.795, "c": 8.851, "beta": 107.8}, "sites": [["N", "4e", 0.1793, 0.1552, 0.0542], ["H", "4e", 0.1075, 0.1221, 0.1264], ["H", "4e", 0.0989, 0.2122, -0.0314], ["H", "4e", 0.2113, 0.08, -0.0023], ["H", "4e", 0.2967, 0.1964, 0.1214], ["Sc", "4e", 0.238, 0.6055, 0.2591], ["As", "4e", 0.1321, 0.5937, 0.8298], ["As", "4e", 0.4411, 0.6332, 0.6915], ["O", "4e", 0.0054, 0.5153, 0.2749], ["O", "4e", 0.0822, 0.7315, 0.741], ["O", "4e", 0.1467, 0.5964, 0.019], ["O", "4e", 0.306, 0.6121, 0.5075], ["O", "4e", 0.3435, 0.5493, 0.8156], ["O", "4e", 0.3582, 0.0691, 0.776], ["O", "4e", 0.4591, 0.7199, 0.2565]], "relaxed_in": "r²SCAN", "starting_structure": "a measured one from the Crystallography Open Database"}, "values": {"stable_charges": null, "transition_levels": null, "formation_energy_with_fermi_level_at_valence_band_top_eV": null, "formation_energy_with_fermi_level_in_mid_gap_eV": null}, "ground_state": {"method": "r²SCAN", "program": "our DFT code", "energy_above_hull_meV_per_atom": 20, "magnetic_order": "none"}, "notes_on_the_results": {"notes": ["The perfect crystal gains by a distortion that a defect or a carrier set off in another calculation, so it is probably unstable at 0 K, and these numbers are for the undistorted form.", "The band edges are HSE06's, by our DFT code, 5.9 eV apart. Aligned by the mean electrostatic potential, HSE06's valence-band top lies 0.80 eV below r²SCAN's, and its conduction-band bottom 0.44 eV above r²SCAN's, whose gap is 4.64 eV with the supercell's settings. Unless it is said below, a deep level stays put while those edges move, so its depth changes by that edge's shift.", "The defect's levels aren't settled, since at a charge of −1 and −2 a run didn't finish or didn't settle, and at a charge of −3 the whole cell rearranged. Started from the same rearrangement, the perfect supercell gains nothing that matters in PBEsol, so the rearrangement is the defect's own, and reaches too far for this cell.", "The study goes on without counting those runs of the defect, so none of the numbers below is settled. That leaves no calculated state at a charge of −2 and −3, though one there may be stable. It may lie far lower, so any formation energy below may be far too high, and any charge beyond those that were calculated is a guess. As the Fermi level rises through the gap, the defect's charge goes from +1 to 0, then −1. (+1/0) lies 3.13 eV above the valence-band top and 2.77 eV below the conduction-band bottom. (0/−1) lies 4.43 eV above the valence-band top and 1.46 eV below the conduction-band bottom. A missing state could only deepen the donor level.", "At a charge of +1, it has 6 O at 2.18 to 2.27 Å, where Sc had 6 O at 2.03 to 2.13 Å. At a charge of 0, with one unpaired electron and 97% of the atoms' spin on one Ce, it has 6 O at 2.27 to 2.37 Å, where Sc had 6 O at 2.03 to 2.13 Å. At a charge of −1, it has 6 O at 2.13 to 2.30 Å, where Sc had 6 O at 2.03 to 2.13 Å, and one O atom has moved 1.9 Å off its site.", "Formation energy, not settled: 0.70 eV with the Fermi level in mid-gap (−2.25 eV at the valence-band top and −0.58 eV at the conduction-band bottom), with chemical potentials, counted from the elements at 0 K, of −7.22 eV for Ce and −6.76 eV for Sc, in equilibrium with solid As₂O₃ from the Materials Project, solid H₂O from the Materials Project, solid Sc(OH)₃ from the Materials Project, solid ScAsO₄·H₂O (structure by analogy) and solid CeAsO₄ from the Materials Project. By these energies the crystal can't form from H₂, N₂ and O₂ at 1000 K and 1 bar (−0.71 eV for H, −1.03 eV for N and −1.10 eV for O), so, of the growths that its competing phases allow, the one that needs the least of those gases is taken, whether or not it is the best. Where the energy is below zero, the defect would form until it had moved the Fermi level. These energies put the crystal 19 meV per atom above its competing phases of other formulas, which is within the functional's error, so it is taken as level with them, which narrows the chemical potentials' range or fixes them.", "At a charge of 0 the defect can capture a hole from the valence-band top, which frees 3.13 eV. Its luminescence isn't settled, since its levels aren't, so these numbers are only for information. The atoms then move, by 2.5 amu^½ Å in mass-weighted distance, and give 1.09 eV to phonons, so the emission peaks at 2.04 eV. Of that relaxation, 0.38 eV is the correction for the cell's size, mostly for the ions' polarisation beyond it. The motion and its forces are only those within the cell. By the forces that set off that motion, the phonons' mean energy is 86 meV, and so the Huang–Rhys factor is 13. That makes the band 0.72 eV wide at half its height in the cold, and 0.75 eV at 300 K. The two states' parabolas cross 0.96 eV up, which is the classical barrier to capture without light. Any error in HSE06's gap passes into these energies.", "At a charge of −1, −2 and −3 at least one starting structure didn't settle, or rearranged the whole cell, and is left out. Where Ce has a partly filled d or f shell, its levels are less sure, since r²SCAN misplaces such a shell. Spin–orbit coupling is left out, though it is strong in the f shell of Ce.", "These further numbers aren't settled. A state at a charge of −3 isn't counted, since the whole cell rearranged. If it is counted, then by r²SCAN's own states, at +1, 0, −1 and −3, (−1/−3) lies 1.33 eV below the conduction-band bottom.", "The remaining notes are on the crystal's structure and ground state.", "Learned potentials relaxed some other structures of this formula and put them higher, and DFT didn't calculate them, so one may still be lower."]}, "run_times": {"this_property": ["Our DFT code, r²SCAN single point, 2 runs (60 atoms): 6 s (16 k-points) and 25 s (60 k-points) on 16 vCPUs.", "Our DFT code, HSE06 single point (60 atoms, 8 k-points): 3.4 min on 32 vCPUs (Intel Xeon).", "Our DFT code, r²SCAN single point with band energies (60 atoms, 36 k-points, bands at 4 k-points): 23 s on 16 vCPUs (Intel Xeon).", "Our DFT code, r²SCAN DFPT Γ-point phonons, permittivity and Born charges with their ground state (60 atoms, 16 k-points, further k-points of its own for the field's response): 6.0 min on 16 vCPUs (Intel Xeon).", "pydefect, finite-size charge corrections, 12 runs: 2 to 4 s each on 4 vCPUs, summing to 34 s.", "Its runs, timed or not, include those on the perfect crystal, and any on an element, but not those behind its hull of competing phases."]}}